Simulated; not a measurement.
{"formula": "MoSe2", "space_group": "P6_3/mmc", "property": "band gap under pressure", "method": {"name": "r²SCAN+rVV10, from cells of slightly less and more volume with the shape and atoms relaxed, at 0 K", "program": "dft", "known_error": "In our tests of r²SCAN on nine mostly stiff crystals without moments, the gap's dE/d ln V was on average 1.0 eV from the measured one and its dE/dP 7 meV per GPa, though a soft crystal's error per GPa can be many times that."}, "notes": ["Its molecules, chains or layers are only weakly bound to one another, so the modulus, and any slope per GPa, is rough.", "The remaining notes are on the crystal's structure and ground state.", "A real form can lie above another if it is made at high pressure or temperature. DFT can also misrank two forms, as r²SCAN puts rutile above anatase, and hcp Co above bcc."], "caution": "Some of these results are doubtful; see the notes after them.", "values": {"gap_slope_with_pressure_meV_per_GPa": -108, "gap_slope_with_log_volume_eV": 3.62, "least_direct_gap_slope_with_log_volume_eV": -0.5, "hydrostatic_bulk_modulus_GPa": 33.6}, "measured": ["Measured: bulk modulus 45.7 GPa (2H, high-pressure X-ray diffraction).", "Measured: bulk modulus 45.7 GPa."], "structure": {"cell": {"a": 3.309, "c": 13.226}, "sites": [["Mo", "2b", 0, 0, 0.25], ["Se", "4f", "1/3", "2/3", 0.1248]], "relaxed_in": "r²SCAN+rVV10", "starting_structure": "a calculated one from the Materials Project"}, "ground_state": {"method": "r²SCAN+rVV10", "program": "dft", "energy_above_hull_meV_per_atom": 6, "band_gap_eV": 1.06, "magnetic_order": "none"}, "notes_on_the_results": {"notes": ["With 2% less and more volume (steps of 0.02 in ln V), and the shape and atoms relaxed, the pressure changes by +0.76 and −0.59 GPa, which is a bulk modulus of 33.6 GPa. Each 1% of volume changes a by 0.09% and c by 0.82%.", "The r²SCAN+rVV10 gap changes by −74 meV when squeezed and by +70 meV when stretched, so dE/d ln V is 3.62 eV and dE/dP is −107.6 meV per GPa.", "The least direct gap changes by +9 meV when squeezed and by −11 meV when stretched, so its dE/d ln V is −0.50 eV and its dE/dP is 14.9 meV per GPa.", "A slope of under 1 eV in the volume is within the method's error, so even its sign is unsure.", "The remaining notes are on the crystal's structure and ground state.", "The crystal lies 6 meV per atom above another structure of this formula, one from the Materials Project in space group R3m.", "At its size, the gap in r²SCAN+rVV10 is typically 20 to 40% too narrow, by our tests, and can be under half the real one."]}, "run_times": {"this_property": ["r²SCAN+rVV10 relaxation in a fixed cell, 5 runs (6 atoms, 363 k-points): from 7 s (1 step) to 24 s (3 steps) on 4 vCPUs, summing to 77 s.", "r²SCAN+rVV10 single point with band energies, 3 runs (6 atoms, bands at 47 k-points): from 4 s to 5 s (both of those: 98 k-points) on 4 vCPUs (AMD EPYC), summing to 14 s.", "Together these used 6.1 vCPU-minutes."]}}